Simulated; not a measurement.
{"material": "amorphous SiO₂/largely crystalline HfO₂ with an oxide layer of 50% Nb and 50% Sn", "family": "dipole layers between amorphous silica and largely crystalline hafnia", "design": {"dopant": "Sn", "codopant": "Nb", "share": 50}, "added_cations_1e14_per_cm2": {"Nb": 3.63, "Sn": 3.63}, "method": "Learned potentials made this structure. NEP89 quenched the two films, and PET-MAD relaxed them, and then, with every mass set to 25 u, melted the middle of the stack at 5000 K, held it at 3200 K for 4.5 ps, cooled it to 1400 K in 9 ps and then to 100 K, and relaxed it. r²SCAN at 500 eV (PAW, Γ point, dipole correction) then relaxed it for up to 12 steps, towards 0.12 eV/Å. Atoms tagged 0 stayed where the potentials put them, and those tagged 2 moved as one body. The undoped stacks' and crystalline oxides' values were calculated beforehand in the DFT code, with the same PAW files. A threshold shift is the vacuum step of a blank, which is the same stack with a layer of HfO₂, less this stack's.", "check_against_measurements": "This method missed its check: for six elements, differences between mean shifts were 0.32 V off, where 0.25 was allowed and predicting no change gives 0.44. That supports a large change's direction, and not its size. The other quantities are unchecked. No measured shift was compared for Nb. No measured shift was compared for Sn.", "limits": "There is no silicon channel, gate metal or fixed charge, and the layer was put at the interface by hand. The potentials have no explicit long-range electrostatics. PET-MAD's energies favour large dipoles more than r²SCAN's do, so it probably exaggerates differences between layers. The slab's free faces can set its gap. The melt's height is fixed by an assumed volume for each oxide, which the added thickness mostly repeats.", "note": "This is one small glass. Its step scatters from glass to glass by 0.6 to 1.2 V, depending on the layer, so only the mean of many is a prediction. A state's shares are as the DFT code divides it among the atoms, and another division would give other shares.", "zero_of_the_shifts": "The blank only adds HfO₂ to HfO₂, which should shift nothing, yet its vacuum step lies 0.26 ± 0.05 V from that of the stack with no layer, for an unknown cause. So the zero of these shifts is unsure by about that much, and those from the blank were mostly more negative than the measured ones. This layer's mean shift is negative from the blank and positive from the stack with no layer, so the calculation doesn't show which way it moves a threshold.", "threshold_shift_of_all_cells_V": {"mean": -0.095, "standard_error": 0.073, "cells": 119, "mean_from_the_stack_with_no_layer": 0.182}, "r2SCAN": {"vacuum_step_hafnia_less_silica_eV": -1.639, "slab_gap_eV": 3.175, "highest_filled_state_shares": {"O": 0.96, "Si": 0.0, "Hf": 0.02, "Nb": 0.0, "Sn": 0.01}, "lowest_empty_state_shares": {"O": 0.35, "Si": 0.01, "Hf": 0.03, "Nb": 0.52, "Sn": 0.09}, "threshold_shift_V": 0.623, "largest_force_left_eV_per_angstrom": 0.303, "dopants": {"Nb": {"effective_coordination_number": 5.44, "oxygen_bond_angstrom": 1.969, "share_of_its_oxygens_on_Si": 0.24, "share_of_its_oxygens_on_Hf": 0.71}, "Sn": {"effective_coordination_number": 4.61, "oxygen_bond_angstrom": 2.02, "share_of_its_oxygens_on_Si": 0.42, "share_of_its_oxygens_on_Hf": 0.58}}, "Si_O_Si_bridges": 40, "oxygens_on_one_Si": 16, "O_O_bonds": 0}, "structure_from_the_learned_potentials": {"cell_angstrom": [10.5, 10.5, 30.0], "elements": "O Si O O O Si Si Si Si O O Si O O O O Si O O O O O O Si O Si O O O O O Si O O O O Si O O Si O O Si O Si Si O O O Si Si Si Si O Si Si O Si O O O Si Si O O O O O O O O O O Hf O O O Hf Hf Hf O O O Hf O O O O Hf Hf Hf Hf O Hf Hf O O O O O Hf Hf O O O Hf Hf Hf O O O O O O O Hf O O O O O O O Hf O O Hf Hf Hf O O Hf O O O O Hf O O O O O O Hf O O O Nb O O Nb O Sn Nb Sn O O O Sn O O O O O O Nb O O Sn O", "tags": "10011101111111000001100011010111011110101011100001010001110100000111000122221112212121111111212211222121222122221112111221121212211122112211221211111111111111111111111111", "positions_angstrom": [[3.091, 8.994, 11.779], [4.524, 10.298, 6.094], [1.972, 4.996, 6.64], [9.799, 1.801, 13.763], [2.358, 4.188, 11.586], [2.268, 4.023, 13.257], [3.104, 3.962, 7.211], [0.829, 1.284, 13.336], [2.775, 0.11, 11.394], [9.47, 9.782, 12.542], [1.911, 2.462, 13.671], [10.056, 9.471, 14.037], [4.324, 2.676, 15.581], [7.24, 4.081, 11.136], [4.598, 0.019, 7.732], [3.506, 0.895, 5.431], [0.924, 6.164, 7.106], [7.426, 4.479, 6.488], [9.435, 8.549, 8.804], [0.937, 10.357, 14.162], [3.594, 4.643, 14.001], [1.912, 10.171, 7.036], [0.801, 6.593, 8.675], [9.848, 1.529, 6.439], [10.313, 7.848, 14.114], [6.766, 7.016, 13.55], [3.828, 8.836, 5.87], [7.739, 8.656, 10.902], [4.62, 3.964, 6.544], [2.984, 6.516, 10.481], [7.086, 6.326, 9.966], [10.468, 7.573, 9.615], [3.237, 8.404, 8.389], [5.607, 3.146, 13.077], [5.734, 8.174, 13.106], [2.006, 6.948, 12.854], [3.863, 8.786, 16.585], [7.57, 10.186, 7.688], [6.045, 5.516, 13.318], [2.565, 8.672, 6.915], [7.062, 0.317, 12.085], [9.697, 3.078, 6.845], [5.921, 4.328, 12.061], [5.286, 9.21, 10.038], [8.083, 7.094, 10.983], [2.15, 1.126, 6.314], [9.974, 0.565, 7.752], [9.91, 5.659, 6.722], [6.497, 2.114, 7.075], [3.298, 4.929, 10.369], [7.138, 0.727, 6.504], [8.332, 10.077, 11.437], [8.919, 4.444, 7.193], [8.658, 4.427, 8.812], [4.135, 9.626, 9.017], [7.29, 4.742, 9.64], [3.056, 0.132, 9.8], [2.264, 7.616, 11.438], [6.092, 4.233, 8.69], [1.018, 8.289, 10.609], [2.488, 2.455, 7.21], [8.942, 10.105, 8.57], [6.124, 3.7, 7.146], [1.508, 7.546, 6.432], [8.492, 1.073, 5.659], [8.003, 6.755, 12.547], [8.858, 0.268, 10.065], [9.564, 6.653, 10.569], [3.309, 4.565, 8.676], [6.03, 0.002, 5.558], [0.724, 1.404, 5.582], [4.781, 4.703, 10.986], [3.626, 2.635, 22.751], [5.376, 3.752, 23.032], [0.129, 5.162, 22.55], [5.369, 5.123, 24.501], [1.741, 3.918, 20.85], [7.416, 9.726, 16.662], [7.258, 5.297, 20.359], [7.129, 1.169, 24.142], [7.127, 10.412, 22.56], [8.873, 6.652, 20.661], [1.875, 10.372, 24.514], [5.694, 2.638, 19.388], [7.124, 7.886, 22.743], [5.249, 9.163, 20.889], [1.936, 9.136, 20.912], [0.035, 8.977, 18.993], [1.788, 7.001, 18.053], [3.532, 10.341, 20.449], [0.079, 5.252, 20.318], [1.775, 2.518, 19.308], [3.614, 5.163, 22.55], [8.901, 2.542, 18.504], [8.88, 3.75, 23.035], [8.873, 5.125, 24.502], [5.178, 1.105, 20.534], [5.534, 3.964, 20.94], [8.882, 10.373, 24.512], [5.377, 10.373, 24.515], [5.374, 9.003, 23.042], [3.668, 5.219, 20.24], [3.623, 10.411, 22.558], [10.291, 6.501, 18.656], [0.129, 2.636, 22.753], [3.62, 6.414, 24.136], [1.877, 3.753, 23.039], [0.306, 10.313, 20.477], [0.128, 10.413, 22.554], [0.122, 7.887, 22.746], [5.38, 2.316, 24.561], [1.869, 7.566, 24.565], [8.942, 4.016, 20.817], [5.439, 6.245, 20.013], [9.472, 5.157, 16.001], [3.628, 1.166, 24.142], [9.064, 9.933, 15.232], [1.975, 2.55, 17.076], [7.212, 3.168, 15.139], [1.879, 2.315, 24.569], [5.374, 7.563, 24.564], [3.707, 6.122, 18.312], [0.184, 3.866, 18.663], [7.121, 6.416, 24.131], [8.696, 8.219, 17.156], [7.119, 5.162, 22.546], [1.82, 6.729, 14.813], [8.874, 9.004, 23.038], [0.128, 1.164, 24.142], [7.23, 3.891, 18.782], [3.008, 0.825, 18.655], [6.901, 10.325, 20.478], [7.13, 2.636, 22.748], [8.87, 7.565, 24.562], [1.911, 6.293, 20.045], [10.382, 1.406, 19.306], [1.872, 9.004, 23.039], [3.622, 7.886, 22.752], [1.109, 4.77, 14.208], [1.924, 1.164, 20.818], [1.873, 5.124, 24.512], [8.878, 2.316, 24.568], [7.451, 6.545, 18.607], [0.122, 6.417, 24.135], [3.429, 7.692, 15.489], [6.865, 0.505, 15.157], [3.714, 3.457, 19.169], [3.652, 1.47, 16.906], [7.392, 9.348, 18.789], [0.774, 7.629, 16.339], [8.948, 7.955, 19.161], [3.718, 10.316, 16.019], [5.598, 6.564, 17.847], [5.324, 4.03, 14.843], [0.599, 4.024, 16.322], [5.574, 5.282, 16.241], [5.322, 1.576, 17.695], [5.48, 8.493, 16.972], [9.328, 7.046, 15.724], [1.919, 5.471, 16.619], [8.855, 9.397, 20.871], [7.548, 1.57, 19.749], [2.999, 8.653, 17.95], [7.406, 7.324, 15.008], [4.078, 0.678, 12.202], [8.327, 1.709, 15.207], [8.126, 1.042, 17.214], [1.368, 0.799, 11.83], [5.415, 9.736, 11.956], [9.692, 2.591, 16.497]]}, "structure_after_r2SCAN": {"cell_angstrom": [10.5, 10.5, 30.0], "elements": "O Si O O O Si Si Si Si O O Si O O O O Si O O O O O O Si O Si O O O O O Si O O O O Si O O Si O O Si O Si Si O O O Si Si Si Si O Si Si O Si O O O Si Si O O O O O O O O O O Hf O O O Hf Hf Hf O O O Hf O O O O Hf Hf Hf Hf O Hf Hf O O O O O Hf Hf O O O Hf Hf Hf O O O O O O O Hf O O O O O O O Hf O O Hf Hf Hf O O Hf O O O O Hf O O O O O O Hf O O O Nb O O Nb O Sn Nb Sn O O O Sn O O O O O O Nb O O Sn O", "tags": "10011101111111000001100011010111011110101011100001010001110100000111000122221112212121111111212211222121222122221112111221121212211122112211221211111111111111111111111111", "positions_angstrom": [[3.106, 8.931, 11.642], [4.524, 10.298, 6.094], [1.972, 4.996, 6.64], [9.589, 1.414, 13.589], [2.337, 3.909, 11.342], [2.063, 3.715, 12.968], [3.104, 3.962, 7.211], [0.626, 0.98, 13.161], [2.724, 0.04, 11.325], [9.423, 9.594, 12.356], [1.646, 2.214, 13.506], [9.994, 9.121, 13.811], [4.021, 2.102, 15.074], [7.218, 4.096, 11.102], [4.598, 0.019, 7.732], [3.506, 0.895, 5.431], [0.924, 6.164, 7.106], [7.426, 4.479, 6.488], [9.435, 8.549, 8.804], [0.853, 10.049, 13.966], [3.336, 4.334, 13.85], [1.912, 10.171, 7.036], [0.801, 6.593, 8.675], [9.848, 1.529, 6.439], [10.068, 7.516, 13.738], [6.554, 6.834, 13.435], [3.828, 8.836, 5.87], [7.612, 8.629, 10.818], [4.62, 3.964, 6.544], [2.85, 6.408, 10.493], [7.037, 6.332, 9.822], [10.438, 7.546, 9.624], [3.237, 8.404, 8.389], [5.455, 2.958, 12.763], [5.524, 8.004, 13.03], [2.13, 7.007, 12.915], [3.819, 8.16, 16.503], [7.57, 10.186, 7.688], [5.889, 5.312, 13.293], [2.565, 8.672, 6.915], [7.007, 0.249, 12.111], [9.697, 3.078, 6.845], [5.848, 4.271, 11.956], [5.279, 9.247, 10.054], [7.982, 7.081, 10.887], [2.15, 1.126, 6.314], [9.974, 0.565, 7.752], [9.91, 5.659, 6.722], [6.497, 2.114, 7.075], [3.254, 4.856, 10.308], [7.138, 0.727, 6.504], [8.237, 10.022, 11.366], [8.919, 4.444, 7.193], [8.658, 4.427, 8.812], [4.135, 9.626, 9.017], [7.287, 4.746, 9.608], [3.053, 0.154, 9.753], [2.243, 7.563, 11.435], [6.092, 4.233, 8.69], [0.962, 8.222, 10.667], [2.488, 2.455, 7.21], [8.942, 10.105, 8.57], [6.124, 3.7, 7.146], [1.508, 7.546, 6.432], [8.492, 1.073, 5.659], [7.768, 6.63, 12.404], [8.777, 0.278, 10.044], [9.484, 6.644, 10.546], [3.309, 4.565, 8.676], [6.03, 0.002, 5.558], [0.724, 1.404, 5.582], [4.742, 4.758, 10.919], [3.498, 1.636, 22.267], [5.248, 2.752, 22.548], [0.001, 4.162, 22.067], [5.241, 4.123, 24.017], [1.618, 2.98, 20.405], [7.353, 8.922, 16.285], [7.113, 4.387, 19.918], [7.001, 0.169, 23.658], [6.998, 9.412, 22.076], [8.765, 5.687, 20.236], [1.747, 9.373, 24.03], [5.502, 1.76, 18.893], [6.995, 6.886, 22.259], [5.138, 8.198, 20.389], [1.812, 8.17, 20.469], [0.095, 7.969, 18.59], [1.587, 6.357, 17.801], [3.388, 9.302, 19.818], [-0.06, 4.371, 19.907], [1.624, 1.612, 18.854], [3.486, 4.163, 22.067], [8.711, 1.716, 18.264], [8.751, 2.751, 22.551], [8.744, 4.126, 24.018], [4.984, 0.108, 19.88], [5.366, 3.02, 20.477], [8.753, 9.373, 24.028], [5.248, 9.374, 24.031], [5.245, 8.004, 22.558], [3.477, 4.325, 19.838], [3.495, 9.412, 22.074], [10.148, 5.595, 18.191], [0.0, 1.636, 22.269], [3.491, 5.414, 23.652], [1.748, 2.753, 22.555], [0.206, 9.385, 20.019], [-0.0, 9.414, 22.07], [-0.006, 6.888, 22.262], [5.252, 1.316, 24.078], [1.74, 6.566, 24.082], [8.8, 3.022, 20.311], [5.307, 5.327, 19.644], [9.278, 4.553, 15.517], [3.499, 0.167, 23.658], [9.032, 9.553, 15.037], [1.703, 1.794, 16.649], [6.871, 2.482, 14.899], [1.751, 1.316, 24.085], [5.246, 6.564, 24.08], [3.496, 5.494, 18.084], [0.025, 3.027, 18.285], [6.993, 5.416, 23.647], [8.772, 7.496, 16.792], [6.991, 4.162, 22.063], [2.033, 6.004, 14.591], [8.746, 8.004, 22.554], [0.0, 0.165, 23.658], [7.039, 3.052, 18.344], [2.89, 0.104, 18.112], [6.733, 9.434, 20.025], [7.002, 1.637, 22.264], [8.741, 6.566, 24.079], [1.698, 5.415, 19.718], [10.233, 0.507, 18.9], [1.744, 8.004, 22.555], [3.494, 6.887, 22.268], [0.874, 4.62, 13.609], [1.837, 0.169, 20.28], [1.745, 4.124, 24.029], [8.749, 1.317, 24.085], [7.293, 5.804, 18.242], [-0.006, 5.418, 23.652], [3.504, 6.838, 15.675], [6.68, -0.257, 14.836], [3.54, 2.666, 18.687], [3.404, 0.797, 16.378], [7.399, 8.545, 18.377], [0.805, 6.945, 15.931], [8.838, 7.066, 18.746], [3.535, 9.523, 15.687], [5.389, 5.901, 17.601], [5.159, 3.453, 14.614], [0.282, 3.391, 16.199], [5.407, 4.619, 16.071], [5.091, 0.957, 17.096], [5.422, 7.92, 16.874], [9.372, 6.454, 15.244], [1.727, 4.69, 16.417], [8.769, 8.406, 20.392], [7.34, 0.733, 19.433], [3.006, 8.079, 17.935], [7.28, 7.099, 14.864], [3.963, 0.599, 12.24], [8.068, 1.048, 14.959], [7.845, 0.342, 16.91], [1.241, 0.597, 11.666], [5.331, 9.676, 11.999], [9.367, 1.976, 16.253]]}, "run_times": ["melt and quench of 2 cells with the learned potential PET-MAD, 64 runs (170 atoms): 2,131 to 8,545 s each on 4 vCPUs (AMD EPYC, Intel Xeon).", "r²SCAN relaxation, 128 runs (170 atoms): 104 to 881 s each on 16 vCPUs (AMD EPYC, Intel Xeon).", "HSE06 single point, 3 runs (170 atoms): 659 to 1,040 s each on 16 vCPUs (AMD EPYC, Intel Xeon)."]}